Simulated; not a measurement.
{"formula": "Pd8ZnSb2", "space_group": "C2/m", "property": "optical response and colour of a metal", "method": {"name": "r²SCAN", "program": "dft", "known_error": "In our tests on 21 metals, its reflectance near 633 nm missed the measured one by 4 percentage points in the median, but by 19 to 28 in copper, TiN and AuAl₂, and in an earlier test by 38 in VN."}, "notes": ["The spectrum is that of independent particles, without local fields or spin–orbit coupling. The free electrons' damping isn't calculated, but taken as 0.1 eV. The transitions between bands are smeared by 0.1 eV, and their lifetimes, which would smooth peaks and dips, are left out.", "A reflectance is a flat surface's at normal incidence, and the colour is that of its mirror reflection in daylight. They and ε are means over polarisations. The film is free-standing and has that mean ε, and the sunlight is AM1.5G. The sphere is far smaller than the wavelength, and a value for a range is a mean over photon energy.", "The lowest plasmon is taken as the first energy at which ε₁ rises through zero with an ε₂ under 2, or under 5 if that zero is sharp."], "values": {"unscreened_plasma_energy_of_free_electrons_eV": 4.56, "least_unscreened_plasma_energy_over_polarisations_eV": 4.1, "polarisation_of_plasmon_and_onset": "in the direction in which the crystal conducts best", "lowest_plasmon_eV": null, "interband_onset_eV": null, "reflectance_percent": {"450 nm": 52, "550 nm": 57, "633 nm": 58, "650 nm": 58}, "permittivity_at_633_nm": {"ε1": -4.7, "ε2": 19}, "interband_ε2": {"0.5 eV": 89, "0.75 eV": 48, "1 eV": 27, "1.25 eV": 23, "1.5 eV": 20, "2 eV": 18, "3 eV": 9.5, "5 eV": 5.9}, "plasmonic_quality_−ε1/ε2_at_633_nm": 0.25, "colour_CIELAB": {"L*": 80, "a*": -1, "b*": 5, "C*": 5}, "sunlight_absorbed_by_an_opaque_piece_percent": 38, "daylight_through_a_10_nm_film_percent": 27, "width_of_hyperbolic_range_eV": 0.0, "absorption_of_a_small_sphere_in_water_um2_per_um3": {"400 to 700 nm": 21, "700 to 1350 nm": 5.9}, "mean_interband_ε2_from_800_to_2500_nm": 37}, "structure": {"cell": {"a": 14.135, "b": 4.288, "c": 6.464, "beta": 113.93}, "sites": [["Pd", "4i", 0.0892, 0, 0.4363], ["Pd", "4i", 0.169, 0, 0.9355], ["Pd", "4i", 0.3185, 0, 0.7419], ["Pd", "4i", 0.4731, 0, 0.1974], ["Zn", "2a", 0, 0, 0], ["Sb", "4i", 0.3228, 0, 0.3326]], "relaxed_in": "r²SCAN", "starting_structure": "a calculated one from the Alexandria database"}, "ground_state": {"method": "r²SCAN", "program": "dft", "energy_above_hull_meV_per_atom": 52, "magnetic_order": "none"}, "notes_on_the_results": {"notes": ["The free electrons' plasma energy is 4.56 eV (5.1 along b, 4.4 perpendicular to the ab plane and 4.1 along a). The plasmon is given for light polarised in the direction in which the crystal conducts best. That polarisation's ε₁ first rises through zero at 5.47 eV, but with an ε₂ of 5.5 that is too damped to count as a plasmon. That polarisation has no plasmon up to 24 eV.", "For light polarised in the direction in which the crystal conducts best, the ε₂ of the transitions between bands is already over 1 at 0.3 eV, the lowest energy that is looked at, so no onset is given.", "At 633 nm, depending on the polarisation, the reflectance runs from 56 to 62%, a contrast of 6 points.", "The absorption of a small sphere of it in water has no strong, clear peak between 0.5 and 5 eV, but rises to 68 μm² per μm³ by 5 eV. The sphere's plasmon needs ε₁ near −3.5 and a small ε₂.", "From 4.69 eV to 5.47 eV, ε₁ is negative for one polarisation and positive for another, and that is the widest of several such stretches. But to count as hyperbolic it has to be larger in size than ε₂ in both, and no such range is 0.05 eV wide. Within that stretch it comes nearest at 5.07 eV, where ε is −0.27 + 5.9i along b and 0.27 + 5.7i nearly perpendicular to the bc plane.", "The remaining notes are on the crystal's structure and ground state.", "Another structure of this formula, one from Alexandria in space group Immm, lies 33 meV per atom below the crystal."]}, "run_times": {"this_property": ["r²SCAN single point with independent-particle optics (11 atoms, 360 k-points, 180-point k-mesh for the optics, 189 bands, k·p interpolation between the k-points): 1.8 min on 16 vCPUs (Intel Xeon)."]}}